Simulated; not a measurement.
{"formula": "Fe3Si", "space_group": "Immm", "property": "plasma frequency and Fermi velocity", "method": {"name": "r²SCAN", "program": "The DFT code and BoltzTraP2 26.3.1", "known_error": "In our tests on 28 metals, its plasma frequencies missed the measured ones by 13% in the median and were mostly too high, most of all in the magnets Fe and FeSn, at 1.7 and 2.6 times the measured."}, "notes": ["BoltzTraP2 interpolated the bands from 1874 irreducible k-points. The sums over the Fermi surface are at 300 K, without spin–orbit coupling. The plasma frequency is Drude's, unscreened. All electrons are taken to have one mean free path λ, which isn't calculated. Correlations that make electrons heavier are left out.", "These are the figures of the magnetic order that is given, and can change much with that order.", "The remaining notes are on the crystal's structure and ground state.", "r²SCAN puts the magnetic metals Cr, Fe and Co too low in energy beside many of their compounds, so one that has been made can seem unstable, most of all where that element is among its competing phases.", "r²SCAN can give a metal moments that are too large, or that the real one lacks, and can choose the wrong order."], "caution": "The crystal's structure or ground state is in some doubt; see the notes after the results.", "structure": {"cell": {"a": 3.056, "b": 3.916, "c": 7.661}, "sites": [["Fe", "2a", 0, 0, 0], ["Fe", "4j", 0.5, 0, 0.2482], ["Si", "2c", 0.5, 0.5, 0]], "relaxed_in": "r²SCAN", "starting_structure": "a calculated one from the Alexandria database"}, "values": {"plasma_frequency_eV": 5.42, "rms_fermi_velocity_1e5_m_per_s": 5.07, "resistivity_times_mean_free_path_1e-16_ohm_m2": 10.2, "lowest_plasma_frequency_eV": 5.08, "highest_plasma_frequency_eV": 5.6, "resistivity_times_mean_free_path_along_best_axis_1e-16_ohm_m2": 8.86, "resistivity_times_mean_free_path_along_worst_axis_1e-16_ohm_m2": 11.0, "spin_polarisation_of_current_percent": 58}, "ground_state": {"method": "r²SCAN", "program": "dft", "energy_above_hull_meV_per_atom": 33, "magnetic_order": "ferromagnetic"}, "notes_on_the_results": {"notes": ["The plasma frequency is 5.60 eV along b, 5.56 along c and 5.08 along a, with a root mean square of 5.42.", "The resistivity times λ is 8.86 × 10⁻¹⁶ Ω m² along b, 10.9 along c and 11.0 along a, with a harmonic mean of 10.2.", "The mean plasma frequency is 4.82 eV for the majority spin and 2.47 eV for the minority spin, which add in squares. In these sums the two spins have 0.17 and 0.33 states per eV and atom, with root-mean-square velocities of 7.71 and 2.85 × 10⁵ m/s. With one relaxation time, the current's spin polarisation is 58%, in favour of the majority spin.", "The remaining notes are on the crystal's structure and ground state.", "The crystal lies 33 meV per atom above another structure of this formula, one from our own calculations in space group Pm-3n.", "Another structure of this formula, a measured one (COD 9015475) in space group Fm-3m, lies 18 meV per atom below the crystal."]}, "run_times": {"this_property": ["r²SCAN single point with band energies, 6 runs (4 atoms, 4,320 k-points, spin-polarised): from 15 s (bands at 320 k-points) to 22 s (bands at 937 k-points) on 16 vCPUs (Intel Xeon), summing to 1.9 min.", "BoltzTraP2, band interpolation and Boltzmann transport, 3 runs (4 atoms, 8 bands): from 17 s (290 irreducible k-points) to 34 s (1,874 irreducible k-points) on 4 vCPUs (Intel Xeon), summing to 73 s.", "Together these used 35 vCPU-minutes."]}}